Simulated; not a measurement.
{"property": "XPS core-level shifts at a defect", "host": "silicon", "formula": "Si", "space_group": "Fd-3m", "defect": "C on a site of Si next to an interstitial N", "symbol": "C_Si–N_i(-1)", "charge": -1, "series": ["Core-level shifts of N in silicon", "Core-level shifts of C in silicon", "Core-level shifts of the host's atoms around a guest on a site of Si next to an interstitial N in silicon"], "method": "Every value is calculated by DFT, and not measured, in the plane-wave PAW program VASP 6.6.1. The cell has 216 sites, on a lattice from r²SCAN in our DFT code, with one mean-value k-point, a cutoff of 410 eV and the PAW files C, N and Si_GW. The start is the lowest state of this charge in an earlier search of many sites, shapes and spins, in r²SCAN and HSE06. Its relaxation is in the meta-GGA r²SCAN, as a closed shell. That state's bonds, charges and core levels are used to choose at most three atoms, within 5.5 Å of the defect. On that structure, r²SCAN, the screened hybrid HSE06 and the GGA PBEsol give each one's binding energy as the difference of two total energies (ΔSCF), without and with a whole core hole. Its electron leaves the cell, the valence electrons relax, and the atoms and the other core electrons are held. The hole has no spin, and there is no spin–orbit coupling. Such an energy holds a constant of the PAW file, so only its shift is given, from a reference in the same supercell. Our own code aligns each cell with the perfect one by its far atoms' core levels, and takes out the potential of a charged defect's images, as Kumagai and Oba's point charges (Phys. Rev. B 89, 195205) in the crystal's calculated static permittivity. The warm-ups start from neutral atoms' density, which in a charged cell draws a harmless warning from VASP's mixer (BRMIX).", "definitions": "A positive shift is to a higher binding energy. It's that between two peaks of one sample, with one Fermi level, in the limit of few defects. A defect that moves the Fermi level also moves all the peaks together, which isn't counted. A charged defect's own potential is counted, with no screening by free carriers or by a nearby defect of the other sign. The initial-state part is from the Kohn–Sham core level in the ground state, and the screening part is the rest, which is negative where the electrons screen the hole better than at the reference. The final state is the one that an SCF with a closed shell reached, and there are no satellites, widths or intensities. Few atoms lie beside a dilute defect, so a shift doesn't show that its peak could be seen. A small v is a vacancy.", "lab_check": "This method missed its lab check, whose mark was a mean miss of 25%. On 36 shifts of a host's atom with one or two known bonds changed, r²SCAN's mean miss was 0.63 eV, or 56% of the measured shifts' mean size (59% in HSE06 and 52% in PBEsol). Of the 34 that were measured at 0.3 eV or more, it gave 33 the right sign and 1 almost no shift, but it gave the smaller shift of Si–H in silicon the wrong sign. All are lines of O, C, Si, Ge or As, so no metal's line was checked, and none was measured at a lone defect in a bulk crystal. They are of the same bond at a surface, at an interface or in a film, where its strain, screening and charge differ. Our shift was too large in 13 of the 14 where our defect was charged (mostly O–H), and too small in 15 of the 22 where it was neutral. On 6 shifts between two forms of a guest, mostly in heavily doped or implanted samples, r²SCAN's mean miss was 2.55 eV (89%), with every sign right. Most of that miss is from two shifts in SiO₂ between forms of opposite charge, which it made about 2.5 times too large.", "known_error": "In our tests in r²SCAN, a cell about twice as large moved 35 shifts at 16 charged defects by a mean 0.02 eV (1.5% of their mean size) and at most 0.08, and 12 shifts at 6 neutral ones by a mean 0.04 eV (6%) and at most 0.15, at a deep defect in silicon. A cutoff of 600 eV with harder PAW files for the light elements moved 20 shifts by a mean 0.01 eV (0.7%). Like atoms' core levels in the perfect cells differ by up to 0.04 eV, and mostly by under 0.01, so a shift of under 0.1 eV means little. Searching 61 defects again, with three times the random moves, found a lower state at 7 of their 183 stable charges (4%).", "notes": ["With one k-point, atoms that should be alike beside a deep defect in silicon can differ in their places and shifts, and the most shifted of them is the one given. ", "In our tests on a few gas molecules, the frozen core of this PAW file for Si made Si 2p shifts about 10% larger than all-electron ΔSCF's in PySCF with bonds to F or Cl, and about 20% with bonds to O."], "lines": [{"line": "N 1s", "atom": "N1", "which": "the defect's own N", "neighbours_in_r²SCAN": "2 Si at 1.63 to 1.65 Å", "against": "the line of N_Si(-1) in the same crystal", "shift_eV": {"r²SCAN": -2.31, "HSE06": -2.42, "PBEsol": -2.11}, "agreement_between_methods": "The three methods agree on the sign. They span 0.31 eV, or 14% of their mean size.", "parts_in_r²SCAN_eV": {"initial_state": -2.28, "screening": -0.03}, "alignment_and_images_included_in_r²SCAN_eV": 0.01, "reference_sites_in_r²SCAN": [{"neighbours": "3 Si at 1.83 Å"}]}, {"line": "C 1s", "atom": "C2", "which": "the defect's own C", "neighbours_in_r²SCAN": "4 Si at 1.94 to 2.02 Å", "against": "the line of C_Si(0) in the same crystal", "shift_eV": {"r²SCAN": -0.74, "HSE06": -0.76, "PBEsol": -0.68}, "agreement_between_methods": "The three methods agree on the sign. They span 0.08 eV, or 11% of their mean size.", "parts_in_r²SCAN_eV": {"initial_state": -0.82, "screening": 0.08}, "alignment_and_images_included_in_r²SCAN_eV": -0.2, "reference_sites_in_r²SCAN": [{"neighbours": "4 Si at 2.01 to 2.02 Å"}]}, {"line": "Si 2p", "atom": "Si3", "which": "the Si whose bonds the defect changes most, or one of several such, which is on or near a site of its own, 1.6 Å from the nearest part of the defect", "neighbours_in_r²SCAN": "1 N at 1.63 Å, 1 C at 1.96 Å and 2 Si at 2.41 Å", "against": "the line of Si in the perfect crystal", "shift_eV": {"r²SCAN": -0.01, "HSE06": -0.05, "PBEsol": -0.05}, "agreement_between_methods": "The three methods agree that it's within 0.1 eV of zero. They span 0.04 eV.", "parts_in_r²SCAN_eV": {"initial_state": -0.31, "screening": 0.3}, "alignment_and_images_included_in_r²SCAN_eV": -0.23, "reference_sites_in_r²SCAN": [{"neighbours": "4 Si at 2.36 Å"}]}], "structure_in_r²SCAN": {"shape": "One N lies between the sites, with 2 Si at 1.63 to 1.65 Å. One C lies on a 4-fold site of Si, with 4 Si at 1.94 to 2.02 Å. Those two atoms are 2.72 Å apart. Of the host's other atoms, these have drawn apart: Si–Si from 2.36 to 3.13 Å.", "largest_force_eV_per_Å": 0.04, "triplet_above_the_closed_shell_at_this_structure_and_k_point_eV": 1.03, "nearest_and_most_shifted_atoms": {"columns": "atom, x, y and z (Å from the defect's middle), and initial-state shift (eV; C 1s, N 1s and Si 2p) from its own site in the perfect crystal, or for one of the defect's own atoms from its reference", "rows": ["N1 0.962 -0.004 -0.960 -2.28", "C2 -0.962 0.004 0.960 -0.82", "Si3 0.157 1.163 -0.158 -0.31", "Si4 2.104 -0.326 -2.105 -0.80", "Si5 -2.076 1.134 2.075 +0.15", "Si6 -1.946 -1.182 -0.340 +0.40", "Si7 0.339 -1.182 1.944 +0.40", "Si8 3.424 -1.536 -0.635 -0.61", "Si9 0.634 -1.535 -3.425 -0.61", "Si10 1.856 -2.652 0.738 -0.20", "Si11 -0.739 -2.653 -1.857 -0.20", "Si12 1.788 2.616 0.856 -0.44", "Si13 -0.857 2.616 -1.789 -0.44", "Si14 3.317 1.270 -3.318 -0.47", "Si15 -3.512 -0.068 3.511 -0.28", "Si16 -3.482 2.611 0.817 -0.23"]}, "references": {"C_Si(0)": "One C lies on a 4-fold site of Si, with 4 Si at 2.01 to 2.02 Å.", "N_Si(-1)": "One N lies 0.76 Å from a 4-fold site of Si, with 3 Si at 1.83 Å."}, "primitive_cell_Å": ["0.0000 2.7221 -2.7221", "-2.7221 -2.7221 0.0000", "0.0000 2.7221 2.7221"], "supercell_matrix": [[-3, -6, -3], [-3, 0, 3], [-3, 0, -3]], "nearest_image_Å": 16.3}, "run_times": ["r²SCAN relaxation in VASP, with core levels and a triplet's single point, 2 runs (216 to 217 atoms): 1,553 to 2,460 s each on 16 vCPUs (AMD EPYC).", "r²SCAN relaxation of the perfect cell in VASP, with core levels and Bader charges (216 atoms): 645 s on 16 vCPUs (AMD EPYC).", "r²SCAN relaxation in VASP, with core levels, a triplet's single point and Bader charges (216 atoms): 1,351 s on 16 vCPUs (AMD EPYC).", "r²SCAN single point in VASP, and its Bader charges in critic2 (216 atoms): 600 s on 16 vCPUs (AMD EPYC).", "r²SCAN single points without a core hole and with each, in VASP, from a semilocal warm-up, 4 runs (216 to 217 atoms): 972 to 5,603 s each on 16 vCPUs (AMD EPYC).", "HSE06 single point without a core hole, in VASP, from a semilocal warm-up, 4 runs (216 to 217 atoms): 1,360 to 2,384 s each on 16 vCPUs (AMD EPYC).", "HSE06 single point with a core hole, in VASP, from a semilocal warm-up, 6 runs (216 to 217 atoms): 1,426 to 3,280 s each on 16 vCPUs (AMD EPYC, Intel Xeon).", "PBEsol single points without a core hole and with each, in VASP, from a semilocal warm-up, 4 runs (216 to 217 atoms): 415 to 1,502 s each on 16 vCPUs (AMD EPYC).", "PBEsol single point without a core hole, in VASP, from a semilocal warm-up (216 atoms): 205 s on 16 vCPUs (AMD EPYC)."]}